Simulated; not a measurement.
{"formula": "PtCu14Au", "space_group": "Amm2", "property": "electric field gradients and quadrupole couplings", "method": {"name": "r²SCAN", "program": "dft", "known_error": "These runs use's own PAW data, which differ from the ground state's."}, "notes": ["The gradients are for atoms at rest. Vzz is the tensor's principal value of largest size. A coupling is the size of eQVzz/h, for the isotope's tabulated quadrupole moment Q (Stone, IAEA, INDC(NDS)-0833, 2021). A site's number counts its element's sites in the structure's order.", "Spin–orbit coupling is left out, which can move the gradients at and beside Pt and Au. In our tests it moved some heavy elements' by next to nothing, and Bi's in Bi₂Se₃ by over half.", "We haven't compared a gradient at Pt with measurement, so the known error doesn't cover it."], "caution": "Some of these results are doubtful; see the notes after them.", "values": {"sites": {"Pt": {"Vzz_1e21_V_per_m2": -10.4, "asymmetry": 0.38}, "Cu1": {"Vzz_1e21_V_per_m2": null}, "Cu2": {"Vzz_1e21_V_per_m2": null}, "Cu3": {"Vzz_1e21_V_per_m2": -2.01, "asymmetry": 0.26, "isotope": "63Cu", "quadrupole_coupling_size_MHz": 10.7, "highest_NQR_line_MHz": 5.41}, "Cu4": {"Vzz_1e21_V_per_m2": null}, "Cu5": {"Vzz_1e21_V_per_m2": -2.89, "asymmetry": 0.73, "isotope": "63Cu", "quadrupole_coupling_size_MHz": 15.4, "highest_NQR_line_MHz": 8.33}, "Cu6": {"Vzz_1e21_V_per_m2": null}, "Cu7": {"Vzz_1e21_V_per_m2": -1.71, "asymmetry": 0.43, "isotope": "63Cu", "quadrupole_coupling_size_MHz": 9.09, "highest_NQR_line_MHz": 4.68}, "Au": {"Vzz_1e21_V_per_m2": -19.9, "asymmetry": 0.2, "Vzz_axis": "along b (towards a neighbouring Pt)", "isotope": "197Au", "quadrupole_coupling_size_MHz": 263, "highest_NQR_line_MHz": 132}}}, "structure": {"cell": {"a": 8.375, "b": 5.29, "c": 8.82}, "sites": [["Pt", "2a", 0, 0, 0], ["Cu", "2b", 0.5, 0, 0.1558], ["Cu", "2b", 0.5, 0, 0.6554], ["Cu", "4c", 0.255, 0, 0.8256], ["Cu", "4c", 0.2574, 0, 0.3246], ["Cu", "4d", 0, 0.2497, 0.2495], ["Cu", "4e", 0.5, 0.2497, 0.9037], ["Cu", "8f", 0.2609, 0.2477, 0.0787], ["Au", "2a", 0, 0, 0.5]], "relaxed_in": "r²SCAN", "starting_structure": "a calculated one from the Alexandria database"}, "ground_state": {"method": "r²SCAN", "program": "dft", "energy_above_hull_meV_per_atom": 41, "magnetic_order": "none"}, "notes_on_the_results": {"notes": ["In 10²¹ V/m², Vzz comes out as −0.62 (asymmetry 0.07) at Cu1, −0.91 (asymmetry 0.05) at Cu2, −0.89 (asymmetry 0.19) at Cu4 and −0.24 (asymmetry 0.51) at Cu6. That isn't given as a value, since it changes much with the k-points.", "By Löwdin's projections in the DFT code, Au's d orbitals hold 9.70 electrons, and dxy + dx²−y² − (dxz + dyz)/2 − dz² is +0.05, with z along the axis of Vzz. These counts move charge from anions to cations, so they compare only between sites with like neighbours, and to about 0.03 electron. A positive imbalance makes Vzz more positive, but uneven p orbitals, which aren't counted, often outweigh it.", "The gradient at Pt is what is left of large parts that cancel.", "The gradient at Au is less sure than the known error says. Those of linear gold(I) were 11 to 38% too small, and those of square-planar gold(III) up to 1.9 mm/s off, most of all where the measured one is near zero.", "At Pt, Cu3, Cu5 and Cu7, a coarser mesh of k-points may change the gradient by up to a quarter, or by 0.04 × 10²¹ V/m² where it is small."]}, "run_times": {"this_property": ["r²SCAN single point with electric field gradients (16 atoms, 960 k-points): 3.0 min on 4 vCPUs (Intel Xeon).", "r²SCAN single point with electric field gradients on a coarser k-mesh as a check (16 atoms, 500 k-points): 2.0 min on 4 vCPUs (Intel Xeon).", "r²SCAN single point (16 atoms, 1,080 k-points): 2.8 min on 16 vCPUs (Intel Xeon).", "Together these used 64 vCPU-minutes."]}}